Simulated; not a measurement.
{"formula": "TaOBr2", "space_group": "C2/m", "property": "effective masses", "method": {"name": "r²SCAN+rVV10 without spin–orbit coupling or phonons, as the bare bands' conductivity masses, averaged over each edge's carriers at 300 K", "program": "The DFT code and BoltzTraP2 26.3.1", "known_error": "We have no test on bands as narrow as its holes', whose masses depend strongly on the functional, and whose real carriers often hop as small polarons, while in our tests the electrons' masses of 12 semiconductors were 8% off HSE06's."}, "notes": ["The layers lie in the bc plane.", "A carrier's mass is the harmonic mean over directions.", "The distance to the next band is the least at one k-point, among the states within 0.1 eV of the edge.", "Spin–orbit coupling on its heavy atoms can change the masses markedly.", "Coordinates of k are in the reciprocal axes of the conventional cell.", "The remaining notes are on the crystal's structure and ground state.", "The gap of a halide in r²SCAN+rVV10 is typically 25 to 35% too narrow, by our tests."], "caution": "The crystal's structure or ground state is in some doubt; see the notes after the results.", "values": {"electron_mass_mₑ": 0.89, "electron_masses_by_direction_mₑ": {"along b": 0.42, "at 7° from c": 1.2, "at 7° from the normal to the bc plane": 5.5}, "electron_mass_within_layers_mₑ": 0.63, "electron_density_of_states_mass_mₑ": 1.3, "effective_density_of_conduction_states_at_300_K_per_cm3": 3.7e+19, "conduction_bottom_at": "zone-boundary point k = (1, 0, −0.5)", "distance_to_the_next_conduction_band_eV": 0.42, "hole_mass_mₑ": 5.8, "hole_masses_by_direction_mₑ": {"at 7° from c": 3.6, "at 7° from the normal to the bc plane": 4.9, "along b": 30}, "hole_mass_within_layers_mₑ": 6.5, "hole_density_of_states_mass_mₑ": 12, "effective_density_of_valence_states_at_300_K_per_cm3": 1.1e+21, "valence_top_at": "zone-boundary point k = (1, 0, 0)", "distance_to_the_next_valence_band_eV": 1.39}, "structure": {"cell": {"a": 14.044, "b": 3.837, "c": 6.953, "beta": 105.26}, "sites": [["Ta", "4i", -0.0003, 0, 0.2128], ["O", "4i", 0.499, 0, 0.2234], ["Br", "4i", 0.1315, 0, 0.5688], ["Br", "4i", 0.1556, 0, 0.0843]], "relaxed_in": "r²SCAN+rVV10", "starting_structure": "a calculated one from the Open Quantum Materials Database"}, "ground_state": {"method": "r²SCAN+rVV10", "program": "dft", "energy_above_hull_meV_per_atom": 0, "magnetic_order": "none"}, "notes_on_the_results": {"notes": ["The remaining notes are on the crystal's structure and ground state.", "Learned potentials relaxed some other structures of this formula and put them higher, and DFT didn't calculate them, so one may still be lower."]}, "run_times": {"this_property": ["r²SCAN+rVV10 single point with band energies (8 atoms, 60 k-points, bands at 86 k-points): 17 s on 4 vCPUs (Intel Xeon).", "r²SCAN+rVV10 single point with band energies, 4 runs (8 atoms, 60 k-points): from 4 s (bands at 253 k-points) to 8 s (bands at 320 k-points) on 16 vCPUs, summing to 25 s.", "BoltzTraP2, band interpolation and Boltzmann transport (8 atoms, 3 bands, 593 irreducible k-points): 7 s on 4 vCPUs (AMD EPYC).", "Together these used 8.3 vCPU-minutes."]}}